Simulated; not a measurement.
{"formula": "C5H11N2O5P", "space_group": "P-1", "property": "relaxed structure and formation energy", "method": {"name": "r²SCAN+rVV10", "program": "dft", "known_error": "On molecular and organic crystals with hydrogen in our tests, none with a Hubbard U, it put 14 formation energies 0.1 eV per atom below their measured enthalpies, and made volumes 5% too small, on average. Its competing phases and elements may have used any of our builds. Put on one zero, their energies agreed within 0.13 meV per atom in nine of ten, but about one magnetic run in fifty ended in another state."}, "notes": ["The hull is built from a list of measured and predicted phases of these elements, in the same method. Most of those were relaxed by a learned potential and then loosely by DFT, which in a few left the potential's cell as it was.", "The formation energy leaves out zero-point energy, which matters with so much hydrogen, and in our tests those of compounds rich in N–H bonds lay 0.06 to 0.19 eV per atom below their measured enthalpies.", "The cohesive energy is relative to free atoms, and not to free molecules.", "An organic compound can lie far above the hull and still keep, since its bonds change only over high barriers.", "The groups are judged by their atoms' distances, and leave out bonds to metals.", "A label such as C1 counts that element's sites, in the structure's order.", "The formation energy is relative to graphite, H₂ molecules, black P (measured enthalpies usually start from red P or else from white P, which lies higher), O₂ molecules and N₂ molecules.", "Our list of phases has no other structure of this formula, so none was compared.", "In a crystal of molecules, the gap in r²SCAN+rVV10 was typically 35 to 45% narrower than by G₀W₀ in our tests."], "structure": {"cell": {"a": 7.135, "b": 7.724, "c": 8.795, "alpha": 78.44, "beta": 72.47, "gamma": 68.8}, "sites": [["C", "2i", 0.0648, 0.1968, 0.0308], ["C", "2i", 0.1819, 0.0261, 0.0859], ["C", "2i", 0.2543, 0.1489, 0.7648], ["C", "2i", 0.3419, 0.9078, 0.9761], ["C", "2i", 0.3758, 0.9763, 0.8117], ["H", "2i", 0.0024, 0.3823, 0.8326], ["H", "2i", 0.0616, 0.7096, 0.8901], ["H", "2i", 0.1264, 0.3534, 0.3149], ["H", "2i", 0.1506, 0.982, 0.2133], ["H", "2i", 0.1725, 1.025, 0.4862], ["H", "2i", 0.2434, 0.4979, 0.2881], ["H", "2i", 0.2725, 0.207, 0.6408], ["H", "2i", 0.4222, 0.5171, 0.6495], ["H", "2i", 0.434, 0.6953, 0.1439], ["H", "2i", 0.4183, 0.3356, 0.056], ["H", "2i", 0.496, 0.8925, 0.7225], ["P", "2i", 0.2205, 0.7241, 0.5074], ["O", "2i", 0.0114, 0.2203, 0.4694], ["O", "2i", 0.1899, 0.4358, 0.2311], ["O", "2i", 0.2733, 0.6022, 0.6651], ["O", "2i", 0.2875, 0.9013, 0.4893], ["O", "2i", 0.3516, 0.6132, 0.3654], ["N", "2i", 0.1011, 0.2564, 0.8729], ["N", "2i", 0.4558, 0.7376, 0.0246]], "relaxed_in": "r²SCAN+rVV10", "before_relaxation": {"source": "a measured one from the Crystallography Open Database", "space_group": "P-1", "cell": {"a": 7.278, "b": 7.914, "c": 8.902, "alpha": 77.65, "beta": 71.76, "gamma": 67.41}, "sites": [["C", "2i", 0.0615, 0.198, 0.029], ["C", "2i", 0.1793, 0.0295, 0.0841], ["C", "2i", 0.25, 0.1484, 0.7648], ["C", "2i", 0.3397, 0.9116, 0.9757], ["C", "2i", 0.3724, 0.9779, 0.812], ["H", "2i", 0.0183, 0.3651, 0.8386], ["H", "2i", 0.0469, 0.7242, 0.8978], ["H", "2i", 0.142, 0.362, 0.304], ["H", "2i", 0.154, 0.9913, 0.1951], ["H", "2i", 0.1815, 0.9926, 0.486], ["H", "2i", 0.238, 0.483, 0.281], ["H", "2i", 0.2731, 0.1924, 0.6549], ["H", "2i", 0.3982, 0.5378, 0.6417], ["H", "2i", 0.4333, 0.7039, 0.127], ["H", "2i", 0.4466, 0.3278, 0.0448], ["H", "2i", 0.4792, 0.9038, 0.7354], ["P", "2i", 0.2201, 0.724, 0.5061], ["O", "2i", 0.0096, 0.2183, 0.4688], ["O", "2i", 0.1926, 0.4346, 0.2364], ["O", "2i", 0.2735, 0.6048, 0.6624], ["O", "2i", 0.2849, 0.8964, 0.4862], ["O", "2i", 0.3503, 0.6143, 0.366], ["N", "2i", 0.0964, 0.256, 0.8718], ["N", "2i", 0.4553, 0.7434, 0.0249]]}}, "values": {"formation_energy_eV_per_atom": -0.753, "energy_above_hull_meV_per_atom": 112, "cohesive_energy_eV_per_atom": 4.57, "band_gap_eV": 3.73, "gap_is_direct": false, "least_direct_gap_eV": 3.82, "density_g_per_cm3": 1.63, "volume_Å3_per_atom": 8.93, "magnetic_order": "none", "covalent_groups_of_non_metals_per_formula_unit": {"C5H7N2": 1, "H2O": 1, "H2PO4": 1}, "dimensions_of_bonding": 0, "is_polar": false, "nearest_neighbours_Å": {"H–O": 0.99, "H–N": 1.02, "C–H": 1.08, "C–N": 1.33, "P–O": 1.51}, "neighbours": {"C1 and C3": "1 H at 1.08 Å, 1 N at 1.35 Å and 1 C at 1.36 Å (N–C–C 121°)", "C2 and C5": "1 H at 1.08 Å and 2 C at 1.36 to 1.42 Å (C–C–C 120°)", "C4": "1 N at 1.33 Å and 2 C at 1.42 Å", "H1": "1 N at 1.04 Å, facing 1 O at 1.71 Å (N–H···O 169°)", "H2, H4, H7 and H11": "1 C at 1.08 Å", "H3, H5, H6 and H8": "1 O at 0.99 to 1.01 Å, facing 1 O at 1.54 to 1.72 Å (O–H···O 173 to 177°)", "H9 and H10": "1 N at 1.02 Å, facing 1 O at 1.90 to 1.92 Å (N–H···O 170 to 171°)", "P": "4 O at 1.51 to 1.58 Å", "O1 and O5": "1 P at 1.51 to 1.52 Å", "O2": "2 H at 0.99 Å (105° apart)", "O3 and O4": "1 H at 1.01 Å and 1 P at 1.57 to 1.58 Å", "N1": "1 H at 1.04 Å and 2 C at 1.35 Å (C–N–C 121°)", "N2": "2 H at 1.02 Å (121° apart) and 1 C at 1.33 Å"}, "lowest_mixture_of_other_formulas": [{"formula": "(NH4)2HPO4", "space_group": "P2_1/c", "share_of_atoms": 0.667, "formation_energy_eV_per_atom": -1.097, "structure_is_from": "the Materials Project"}, {"formula": "C", "share_of_atoms": 0.208}, {"formula": "H2O", "space_group": "R-3", "share_of_atoms": 0.125, "formation_energy_eV_per_atom": -1.067, "structure_is_from": "the Materials Project"}], "energy_above_that_mixture_meV_per_atom": 112}, "measured": ["Measured at 120 K: a = 7.278 Å, b = 7.914 Å, c = 8.902 Å, α = 77.65°, β = 71.76° and γ = 67.41° (Hursthouse et al., CrystEngComm, 2014; COD 7213922). The relaxed volume is 4.1% smaller. In the measured cell, the relaxed fractional coordinates put every atom but H within 0.07 Å of its measured place, and every H within 0.24 Å. A measured place of H is often rough, above all where it was found with X-rays, which hardly see H and put it too near the atom that it is bonded to.", "Measured: volume 9.31 Å³/atom (120 K, diffraction)."], "notes_on_the_results": {"notes": ["DFT reaches this structure both by itself and after a learned potential has taken the relaxation's first steps. No distortion of lower symmetry was looked for, except any that an order of spins or orbitals brings, so the crystal may be unstable against one.", "The strongest bonds, judged by their lengths, form separate C₅H₇N₂, H₂PO₄ and H₂O groups, and the shortest contact between those is H–O at 1.54 Å. That joins two of one kind of part, and not parts of different kinds. Between atoms other than H it is O–O at 2.55 Å.", "The relaxed crystal is itself among the listed phases, and the Materials Project or the COD lists a sample in its space group.", "No moments survive from a start with parallel spins.", "The band gap is indirect, from the zone-boundary point k = (0.5, 0.5, 0) to the zone-boundary point k = (0.5, 0, 0.5). The least direct gap lies at the zone-boundary point k = (0.5, 0.5, 0.5). Here k is in the reciprocal axes of the conventional cell."]}, "run_times": {"relaxation_and_ground_state": ["The learned potential PET-MAD, first guess at the structure, which DFT may not use (48 atoms): 29 s on 4 vCPUs (AMD EPYC).", "r²SCAN+rVV10 single point, 2 runs (48 atoms, spin-polarised): 12 s (36 k-points) and 17 s (3×3×3 k-mesh) on 16 vCPUs (AMD EPYC).", "r²SCAN+rVV10 relaxation, 4 runs (48 atoms): from 11 s (18 k-points, 5 steps) to 22 s (100 k-points, 2 steps) on 16 vCPUs (AMD EPYC), summing to 74 s.", "r²SCAN+rVV10 single point with band energies, 3 runs (48 atoms, 36 k-points): from 9 s (bands at 15 k-points) to 15 s (bands at 94 k-points) on 16 vCPUs (AMD EPYC), summing to 36 s.", "Together these used 39 vCPU-minutes."]}}